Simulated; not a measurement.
{"formula": "KH3PO3F", "space_group": "P2_1/c", "property": "Seebeck coefficient against doping and temperature", "of": {"carriers": "electrons"}, "method": {"name": "Boltzmann equation at a constant relaxation time, on HSE06's bands with spin–orbit coupling, as our own script fitted them to its levels and r²SCAN's", "program": "The DFT code and BoltzTraP2 26.3.1", "known_error": "In our only tests with gaps over 1 eV in r²SCAN, on three oxides and TiCoSb, whose gaps reach 2.2 eV, it fell short of all 14 measured coefficients, typically by a third. Our checks add no k-points between the lines that a note describes, so a value can occasionally be off by several times what they show, above all where many bands cross near an edge, as in a supercell."}, "notes": ["Each mass is that of one parabolic band with as many electrons and the same conductivity or Seebeck coefficient.", "The values without an axis are for grains of all orientations side by side. In so low a symmetry the axes are the conductivity's principal ones, which are found anew at each doping and temperature.", "While one sign of carrier conducts, the coefficient depends on how the relaxation time changes with energy, and not on its length. The second set of values has scattering in proportion to the density of states, which in doped crystals missed measurements by more, nearly always falling short, and sometimes had the wrong sign.", "The highest power factor is sought among the dopings of 10¹⁷ to 10²¹ per cm³ that give the coefficient the carriers' own sign, and leave the Fermi level within 0.5 eV of the gap.", "Doping only moves the Fermi level in the static crystal's bands, which is crude at 10²¹ per cm³. Phonon drag and polarons are left out, and whether the crystal can be so doped or so heated isn't calculated.", "The remaining notes are on the crystal's structure and ground state.", "The gap in r²SCAN is typically 20 to 30% too narrow, by our tests."], "values": {"net_doping_per_cm3": [1e+18, 1e+19, 1e+20, 1e+21], "seebeck_coefficient_microvolt_per_K": {"300 K": [-646, -448, -251, -80], "600 K": [-715, -517, -319, -127], "900 K": [-747, -549, -350, -152]}, "seebeck_coefficient_with_scattering_by_density_of_states_microvolt_per_K": {"300 K": [-628, -429, -232, -59], "600 K": [-692, -494, -296, -109], "900 K": [-728, -530, -332, -138]}, "seebeck_coefficient_by_axis_microvolt_per_K": {"best conducting": {"300 K": [-642, -443, -246, -76], "600 K": [-712, -513, -316, -126], "900 K": [-746, -547, -349, -151]}, "second": {"300 K": [null, null, null, null], "600 K": [null, null, null, null], "900 K": [null, null, null, null]}, "third": {"300 K": [-648, -450, -253, -70], "600 K": [-707, -509, -310, -113], "900 K": [-737, -539, -340, -141]}}, "conductivity_over_relaxation_time_1e18_per_ohm_m_s": {"300 K": [0.013, 0.13, 1.3, 14], "600 K": [0.013, 0.13, 1.3, 13], "900 K": [0.013, 0.13, 1.3, 12]}, "conductivity_over_relaxation_time_by_axis_1e18_per_ohm_m_s": {"best conducting": {"300 K": [0.028, 0.28, 2.8, 27], "600 K": [0.027, 0.27, 2.7, 26], "900 K": [0.026, 0.26, 2.6, 24]}, "second": {"300 K": [null, null, null, null], "600 K": [null, null, null, null], "900 K": [null, null, null, null]}, "third": {"300 K": [0.0057, 0.057, 0.58, 5.9], "600 K": [0.0056, 0.056, 0.56, 5.2], "900 K": [0.0051, 0.051, 0.51, 4.6]}}, "fermi_level_above_the_conduction_band_bottom_eV": {"300 K": [-0.14, -0.08, -0.01, 0.11], "600 K": [-0.31, -0.2, -0.07, 0.09], "900 K": [-0.51, -0.33, -0.15, 0.07]}, "conductivity_mass_in_electron_masses": {"300 K": [2.1, 2.1, 2.1, 2.1], "600 K": [2.1, 2.1, 2.1, 2.2], "900 K": [2.2, 2.2, 2.2, 2.3]}, "seebeck_mass_in_electron_masses": {"300 K": [3.3, 3.3, 3.2, 2.8], "600 K": [2.8, 2.8, 2.7, 2.4], "900 K": [2.4, 2.4, 2.4, 2.1]}, "highest_power_factor_over_relaxation_time_1e10_W_per_m_K2_s": {"300 K": 11, "600 K": 22, "900 K": 29}, "doping_at_that_power_factor_per_cm3": {"300 K": 3e+20, "600 K": 6e+20, "900 K": 7e+20}, "seebeck_coefficient_at_that_power_factor_microvolt_per_K": {"300 K": -154, "600 K": -167, "900 K": -182}, "gap_of_these_bands_eV": 8.49}, "structure": {"cell": {"a": 6.489, "b": 10.817, "c": 7.768, "beta": 125.33}, "sites": [["K", "4e", 0.059, 0.1833, 0.4492], ["H", "4e", 0.2781, 0.0343, 0.8741], ["H", "4e", 0.2844, 0.5586, 0.7334], ["H", "4e", 0.418, 0.7197, 0.0548], ["P", "4e", 0.3968, 0.0425, 0.2062], ["O", "4e", 0.2241, 0.0713, 0.9623], ["O", "4e", 0.337, 0.5095, 0.2177], ["O", "4e", 0.3709, 0.1526, 0.3142], ["F", "4e", 0.255, 0.7303, 0.4569]], "relaxed_in": "r²SCAN", "starting_structure": "a measured one from the Crystallography Open Database"}, "ground_state": {"method": "r²SCAN", "program": "dft", "energy_above_hull_meV_per_atom": 14, "magnetic_order": "none"}, "notes_on_the_results": {"notes": ["The bands are r²SCAN's, corrected by a fit to HSE06's own levels at 37 k-points. Near the edges the fit misses a point that is left out of it by about 1 meV, on average.", "The bands have a gap of 8.49 eV, against a gap of 7.40 eV in r²SCAN with spin–orbit coupling.", "Within 0.3 eV of their bottom, the conduction bands have minima at Γ (one valley).", "The sums count the calculated bands' states within 1.2 eV of the band edges, with BoltzTraP2's limit on the Fermi function's argument (fd._FD_XMAX) set to 60. For the second set, our script finds the mean squared velocity at each energy in bins of 0.005 meV, on up to eight randomly shifted k-meshes.", "BoltzTraP2 interpolated the bands from 524 k-points that symmetry leaves distinct, and misses further points near the edges by about 1 meV. The crystal's lattice planes lie up to 10.8 Å apart, so each k-point near a band edge was put on a line of 12 across the zone, at right angles to those planes. As a check, the sums were repeated with lines of half as many, and with a Fourier series that is smoother from one line to the next, each time with other random shifts. That changes the given tables of Seebeck coefficients and conductivities by 4% or less, with a coefficient's size taken as at least 86 μV/K and at most 500. Any that it changes by over 5%, or doesn't give, is null, as is an axis's coefficient wherever its conductivity is. So is any mass or power factor that rests on one, or itself changes by over 10%, or whose best doping isn't settled."]}, "run_times": {"this_property": ["r²SCAN+SOC single point with band energies, 6 runs (36 atoms, 24 k-points): from 17 s (bands at 3 k-points) to 1.7 min (bands at 61 k-points) on 16 vCPUs, summing to 5.3 min.", "Gaussian-process model of a hybrid's correction to the bands, 3 runs: 1 to 2 s each on 4 vCPUs (Intel Xeon), summing to 5 s.", "HSE06+SOC single point with band energies, 3 runs (36 atoms, 12 k-points, light settings): from 1.8 min (bands at 9 k-points) to 2.4 min (bands at 12 k-points) on 32 vCPUs (Intel Xeon), summing to 6.2 min.", "r²SCAN+SOC single point with band energies, 5 runs (36 atoms, 24 k-points): from 1.9 min to 5.0 min (both of those: bands at 71 k-points) on 16 vCPUs (Intel Xeon), summing to 17 min.", "BoltzTraP2, band interpolation and Boltzmann transport, 3 runs (36 atoms, 22 bands): from 30 s (374 irreducible k-points) to 43 s (524 irreducible k-points) on 4 vCPUs (AMD EPYC), summing to 1.8 min.", "BoltzTraP2, band interpolation and search for valleys (36 atoms, 22 bands, 176 irreducible k-points): 3 s on 4 vCPUs (AMD EPYC).", "Together these used 9.3 vCPU-hours."]}}